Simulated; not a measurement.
{"formula": "Ba2In3Al4Sn", "space_group": "P-4m2", "property": "Mössbauer parameters", "of": {"nucleus": "119Sn"}, "method": {"name": "r²SCAN", "program": "dft", "known_error": "In our tests its isomer shifts missed 27 measured ones by 0.12 mm/s on average, and its splittings were typically a quarter off, and too large for tin(II)."}, "notes": ["The parameters are for atoms at rest. Velocities are for the γ ray of 23.87 keV. The splitting has the sign of eQVzz, for the excited level's tabulated quadrupole moment Q of −132 mb (Stone, IAEA, INDC(NDS)-0833, 2021).", "The isomer shift is against CaSnO₃ or SnO₂, from the density at the nucleus by a straight line that is fitted to the measured shifts of 27 sites. How well it ranks similar crystals hasn't been tested.", "Spin–orbit coupling is left out, which can move the gradients at and beside In and Sn. In our tests it moved some heavy elements' by next to nothing, and Bi's in Bi₂Se₃ by over half."], "values": {"sites": {"Sn": {"isomer_shift_mm_per_s": 2.23, "quadrupole_splitting_mm_per_s": 1.2, "Vzz_1e21_V_per_m2": -14.5, "asymmetry": 0, "Vzz_axis": "along c"}}}, "structure": {"cell": {"a": 4.859, "c": 11.403}, "sites": [["Ba", "2g", 0, 0.5, 0.2528], ["In", "1a", 0, 0, 0], ["In", "2g", 0, 0.5, 0.6292], ["Al", "1c", 0.5, 0.5, 0.5], ["Al", "1d", 0, 0, 0.5], ["Al", "2g", 0, 0.5, 0.8695], ["Sn", "1b", 0.5, 0.5, 0]], "relaxed_in": "r²SCAN", "starting_structure": "a calculated one from the Alexandria database"}, "ground_state": {"method": "r²SCAN", "program": "dft", "energy_above_hull_meV_per_atom": 42, "magnetic_order": "none"}, "notes_on_the_results": {"notes": ["By Löwdin's projections, Sn's valence shell holds 1.36 s and 2.61 p electrons, of which the p orbital along the axis of Vzz holds 1.00 electrons, and the two across it 0.80 each on average. These counts move charge from anions to cations, so they compare only between sites with like neighbours, and to about 0.03 electron. In our tests an imbalance of under 0.2 electron followed the gradient poorly. In a few test crystals an s electron was worth about +3.6 mm/s of shift, and a p electron −0.4."]}, "run_times": {"this_property": ["r²SCAN single point with electric field gradients, 2 runs (10 atoms): 11 s (726 k-points) and 20 s (1,440 k-points) on 16 vCPUs (AMD EPYC).", "r²SCAN single point (10 atoms, 294 k-points): 23 s on 4 vCPUs (AMD EPYC).", "Together these used 9.8 vCPU-minutes."]}}